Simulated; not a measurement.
{"formula": "PdRhTe", "space_group": "Pnma", "property": "Bader charges", "method": {"name": "r²SCAN, with Bader's analysis of the density", "program": "our DFT code", "known_error": "In our tests on over 100 crystals, our DFT code's and VASP's mean charges of an element differed by 0.01 e in the median, and by about 0.3 e at most, in perchlorates, where our DFT code's match a calculation with all the electrons."}, "notes": ["A Bader charge is not an oxidation state: in a salt it's usually smaller, and in an alloy it also counts how the atoms share the space.", "Our own script averages the atoms' charges, and gives any maximum of the density on a bond between two like atoms of a non-metal or metalloid to those atoms.", "Electrons between the atoms, as in an electride, count as an atom's unless the density has a maximum there.", "The values leave out spin–orbit coupling."], "structure": {"cell": {"a": 8.92, "b": 3.934, "c": 6.236}, "sites": [["Pd", "4c", 0.0717, 0.25, 0.153], ["Rh", "4c", 0.3796, 0.25, 0.9831], ["Te", "4c", 0.1443, 0.25, 0.743]], "relaxed_in": "r²SCAN", "starting_structure": "a calculated one from the Alexandria database"}, "values": {"mean_charges_e": {"Pd": -0.11, "Rh": -0.22, "Te": 0.33}, "mean_basin_volumes_Å3": {"Pd": 17.8, "Rh": 16.4, "Te": 20.5}}, "ground_state": {"method": "r²SCAN", "program": "our DFT code", "energy_above_hull_meV_per_atom": 20, "magnetic_order": "none"}, "run_times": {"this_property": ["Our DFT code, r²SCAN single point with Bader charges (12 atoms, 384 k-points): 54 s on 4 vCPUs (AMD EPYC)."]}}